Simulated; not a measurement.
{"formula": "Ag3TaSe2S2", "space_group": "Cmm2", "property": "second-order optical susceptibility", "method": {"name": "r²SCAN perturbation theory to third order, for the electrons at low frequency with the ions held, on the structure from r²SCAN+rVV10", "program": "The DFT code, with our own scripts for the figures over directions", "known_error": "In our tests on 17 crystals with gaps over 1.5 eV in r²SCAN, a main entry was typically 15% from the one measured with infrared light and at worst 3 times it, in NaNO₂, and small entries were far rougher."}, "notes": ["The response has local fields but no excitons, and keeps r²SCAN's own gap, which is about 2.0 eV on its k-mesh, though a mesh can miss the band edges.", "d is half of χ⁽²⁾, in Voigt's notation with x, y and z along a, b and c. Symmetry, and Kleinman's at low frequency, gives the entries that aren't listed, and all change sign in the inverted crystal.", "A powder's d is Kurtz and Perry's root mean square over orientations, which ignores phase matching. The largest d is a size, without its sign.", "The values leave out spin–orbit coupling.", "The remaining notes are on the crystal's structure and ground state.", "r²SCAN+rVV10 puts Cu's and Ag's filled d levels too high, so such a compound's gap is typically 0.6 to 1.1 eV too narrow, and can close."], "values": {"powder_d_pm_per_V": 3.39, "largest_d_with_pump_and_harmonic_polarised_alike_pm_per_V": 5.14, "light_polarised_for_that_d": "along c", "d_pm_per_V": {"d33": -5.14, "d31": 3.85, "d32": -2.46}, "refractive_indices_for_light_polarised": {"along a": 2.202, "along b": 2.233, "along c": 2.202}, "miller_ratio_pm_per_V": 0.057}, "structure": {"cell": {"a": 8.367, "b": 8.825, "c": 6.077}, "sites": [["Ag", "2a", 0, 0, 0], ["Ag", "4c", 0.25, 0.25, 0.4994], ["Ta", "2a", 0, 0, 0.5006], ["Se", "4d", 0.2437, 0, 0.7333], ["S", "4e", 0, 0.2138, 0.2773]], "relaxed_in": "r²SCAN+rVV10", "starting_structure": "a guess, made by putting other elements into another crystal's structure, and relaxing or resizing it with learned potentials"}, "ground_state": {"method": "r²SCAN+rVV10", "program": "dft", "energy_above_hull_meV_per_atom": 53, "magnetic_order": "none"}, "notes_on_the_results": {"notes": ["Miller's ratio is the powder's d over the cube of the mean linear susceptibility. The run bounds its own numerical error at 0.02 pm/V in an entry of d."]}, "run_times": {"this_property": ["r²SCAN DFPT Raman tensors and χ⁽²⁾ with their ground state (8 atoms, 4×4×4 k-mesh, 6×6×6 k-mesh for the density and further k-points of its own for the field's response): 91 s on 16 vCPUs (AMD EPYC)."]}}